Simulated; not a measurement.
{"material": "Fm-3m NiSi₂(110) on Fm-3m ErAs(100)", "family": "joints between two conductors", "design": {"substrate": "ErAs", "film": "NiSi2", "fit": 1}, "method": "One abrupt interface between two stoichiometric slabs in vacuum, at 0 K, with the film strained to the substrate. Indices are on the axes of each space group's standard setting. Each crystal was relaxed beforehand in r²SCAN+rVV10 in VASP. The learned potential PET-MAD ranked its faces and endings, and with D3 chose the arrangement, and but for magnetic metals and some other magnets set the film's thinning and inner displacements and each slab's far face, which DFT holds as they are. r²SCAN+rVV10 in our DFT code (PAW, 480 eV, dipole correction) relaxed up to 6 Å on each side of the interface, and the same atoms of each slab alone, for up to three pairs of endings. The values are those of the pair with the highest work of separation less the cost of its two cuts, which is the potential's less what the bare slabs gain in DFT.", "check_against_measurements": {"summary": "The works were compared with published values for 30 pairs. The 6 pairs of solid elements, whose values rest on estimated surface energies, were 0.27 J/m² off (root mean square), but the 24 of a metal on a carbide, nitride or boride, mostly measured as liquid drops and then raised by 28% (the median by which the solid metals' calculated surface energies exceed their liquids' measured surface tensions), were 1.3 J/m² too high on average, and their differences hardly beat predicting none (1.15 against 1.26 J/m²). The work functions of 41 faces, nearly all of elements, were 0.31 eV off, and 0.11 eV too low on average. Works between other compounds, and the distance, are unchecked. About a fifth of the library was added after this comparison: most of its magnets, ordered alloys and semimetals, every crystal of over 24 atoms, and those with Pr, Nd or a noble gas.", "properties": {"work of separation": {"bar": "missed, with an error in a change of 1.18 J/m², against a bar of 0.45 and 1.44 for predicting no change", "least_change_taken_as_resolved": "1.45 J/m²"}, "contact potential": {"bar": "missed, with an error in a change of 0.41 eV, against a bar of 0.30 and 0.82 for predicting no change", "least_change_taken_as_resolved": "0.45 eV"}}}, "known_limit": "Where our DFT code holds a lanthanide's 4f shell in the core, it uses pslibrary's PAW files with an added f projector. That projector was set by agreement with VASP, so a repeat in VASP isn't wholly independent.", "warnings": ["The 4f electrons of Er are held in the core, as for a trivalent atom, by pslibrary's PAW files with an added f projector that was set by agreement with VASP.", "Nothing tests how far the two crystals would react in time, or whether this interface could be grown. Other faces, endings or oxygen contents can give very different values."], "caution": "Some of these results are doubtful; see the notes after them.", "substrate": {"formula": "ErAs", "space_group": "Fm-3m", "lattice_lengths_A": [5.739, 5.739, 5.739], "face": "(100)", "cells_in_the_ending": 1, "outer_planes_before_relaxing": "ErAs, ErAs at 2.9 Å", "on_the_relaxed_bare_face": "each element's outermost atom lies at a depth of 0.0 Å for As and 0.2 Å for Er", "bare_work_function_eV": 4.08}, "film": {"formula": "NiSi2", "space_group": "Fm-3m", "lattice_lengths_A": [5.375, 5.375, 5.375], "face": "(110)", "cells_in_the_ending": 1, "outer_planes_before_relaxing": "NiSi₂, NiSi₂ at 1.9 Å", "on_the_relaxed_bare_face": "each element's outermost atom lies at a depth of 0.0 Å for Si and 0.1 Å for Ni", "note": "The lattice lengths are the unstrained crystal's, and the bare levels the strained film's.", "bare_work_function_eV": 4.64}, "fit": "5 cells of NiSi₂(110) on 6 of ErAs(100), with [1-11] along [01-3], in 98.8 Å² and 165 atoms; the film is strained by +1.3% and −4.5% in the plane and +1.4% along its normal", "values": {"work_of_separation_J_per_m2": 1.12, "shortest_distance_across_A": 2.66, "contact_potential_eV": 0.56}, "standard_errors": {}, "definitions": {"work_of_separation_J_per_m2": "The energy to part the interface into two relaxed slabs, with the film still strained.", "shortest_distance_across_A": "The shortest distance between an atom of the substrate and one of the film.", "contact_potential_eV": "The film's work function less the substrate's, on the bare faces that join."}, "search": ["the learned potential PET-MAD, with D3's dispersion, relaxed 32 placings, and has a work of separation of 1.13 J/m² for this one", "ErAs ends, before relaxing and in one cell of its face, in ErAs, ErAs at 2.9 Å", "NiSi₂ ends, before relaxing and in one cell of its face, in NiSi₂, NiSi₂ at 1.9 Å", "the potential has no spin, and was given Y in place of Er"], "other_endings": [], "bonding": "shortest distance across 2.66 Å (Si–As, the film's atom first); contacts within 1.17 times their covalent radii and 0.7 Å of both atoms' shortest: Si–As 2.0 per nm² at 2.66 Å, Ni–As 4.0 per nm² at 2.67–2.69 Å, Ni–Er 5.1 per nm² at 2.76–3.14 Å, Si–Er 14.2 per nm² at 2.83–3.43 Å", "structure": {"cell_A": [[4.058, 8.116, 0.0], [-8.116, 8.116, 0.0], [0.0, 0.0, 40.32]], "symbols": "Er As Er As Er As Er As Er As Er As Er As Er As Er As Er As Er As Er As Er As Er As Er As Er As Er As Er As Er As Er As Er As Er As Er As Er As Er As Er As Er As Er As Er As Er As Ni Si Si Ni Si Si Ni Si Si Ni Si Si Ni Si Si Ni Si Si Ni Si Si Ni Si Si Ni Si Si Ni Si Si Ni Si Si Ni Si Si Ni Si Si Ni Si Si Ni Si Si Ni Si Si Ni Si Si Ni Si Si Ni Si Si Ni Si Si Ni Si Si Ni Si Si Ni Si Si Ni Si Si Ni Si Si Ni Si Si Ni Si Si Ni Si Si Ni Si Si Ni Si Si Ni Si Si Ni Si Si Ni Si Si Ni Si Si Ni Si Si", "substrate_atoms": 60, "positions_from_the_learned_potential_A": [[-4.06, 4.06, 7.4], [-2.03, 6.09, 7.25], [-2.03, 6.09, 10.2], [-0.0, 12.18, 10.24], [-4.06, 4.06, 13.13], [-2.03, 6.09, 13.13], [-2.03, 6.08, 15.99], [-0.02, 12.16, 16.06], [-4.04, 4.1, 18.98], [-2.0, 6.08, 18.78], [-4.06, 8.12, 7.4], [-2.03, 10.15, 7.25], [-2.03, 10.15, 10.2], [-4.06, 8.12, 10.24], [-4.06, 8.12, 13.13], [-2.03, 10.14, 13.13], [-2.03, 10.13, 16.04], [-4.06, 8.11, 16.0], [-4.06, 8.11, 18.87], [-2.04, 10.08, 19.03], [-4.06, 12.18, 7.4], [-6.09, 6.09, 7.25], [-2.03, 14.2, 10.2], [-4.06, 12.18, 10.24], [-4.06, 12.17, 13.13], [-6.09, 6.09, 13.13], [-6.08, 6.09, 16.04], [-4.04, 12.18, 16.06], [-4.07, 12.11, 18.98], [-6.07, 6.14, 19.02], [-0.0, 0.0, 7.4], [-6.09, 10.15, 7.25], [-6.09, 10.15, 10.2], [4.05, 8.12, 10.24], [0.0, 0.0, 13.13], [-6.09, 10.14, 13.13], [-6.08, 10.15, 15.99], [4.04, 8.12, 16.02], [-8.08, 8.15, 18.87], [-6.11, 10.14, 18.78], [-0.0, 4.06, 7.4], [2.03, 6.09, 7.25], [2.03, 6.09, 10.2], [-0.0, 4.06, 10.24], [-0.0, 4.06, 13.13], [2.03, 6.09, 13.13], [2.04, 6.07, 16.04], [0.0, 4.06, 16.03], [0.0, 4.06, 18.95], [2.11, 6.09, 19.08], [-0.0, 8.12, 7.4], [-2.03, 2.03, 7.25], [2.03, 10.15, 10.2], [-0.0, 8.12, 10.24], [0.0, 8.12, 13.13], [2.03, 10.14, 13.13], [-2.04, 2.04, 16.04], [0.02, 8.11, 16.02], [-0.02, 8.07, 18.87], [1.96, 10.13, 19.07], [-4.87, 13.79, 32.96], [0.96, 6.2, 33.07], [-0.15, 8.4, 33.07], [0.4, 7.3, 30.99], [1.4, 9.36, 31.15], [2.65, 6.86, 31.15], [-4.87, 13.79, 29.18], [1.0, 6.1, 29.18], [-0.19, 8.49, 29.18], [0.4, 7.29, 27.28], [1.4, 9.36, 27.28], [2.65, 6.85, 27.28], [-4.88, 13.77, 25.35], [1.0, 6.11, 25.39], [-0.19, 8.5, 25.4], [0.39, 7.3, 23.57], [1.42, 9.38, 23.39], [2.64, 6.84, 23.39], [-4.88, 13.82, 21.46], [0.89, 6.14, 21.43], [-0.17, 8.4, 21.67], [0.81, 10.54, 32.96], [-1.48, 11.07, 33.07], [-2.58, 13.27, 33.07], [-2.03, 12.17, 30.99], [-5.09, 6.11, 31.15], [0.22, 11.73, 31.15], [0.81, 10.54, 29.18], [-1.44, 10.97, 29.18], [-2.63, 13.36, 29.18], [-2.03, 12.16, 27.28], [-5.1, 6.11, 27.28], [0.22, 11.72, 27.28], [0.81, 10.55, 25.35], [-1.44, 10.98, 25.36], [-2.62, 13.34, 25.36], [-2.03, 12.16, 23.49], [-5.12, 6.13, 23.36], [0.23, 11.7, 23.4], [0.82, 10.52, 21.46], [-1.45, 11.08, 21.42], [-2.61, 13.26, 21.42], [-5.68, 7.3, 32.96], [-3.91, 15.94, 33.07], [-0.96, 1.91, 33.07], [-0.41, 0.8, 30.99], [0.59, 2.87, 31.15], [-6.27, 8.48, 31.15], [-5.69, 7.29, 29.18], [-3.87, 15.84, 29.18], [-1.01, 1.99, 29.18], [-0.41, 0.8, 27.28], [0.58, 2.87, 27.28], [-6.27, 8.47, 27.28], [-5.69, 7.29, 25.35], [-3.87, 15.83, 25.4], [-1.0, 1.99, 25.39], [-0.4, 0.8, 23.57], [0.6, 2.87, 23.51], [-6.25, 8.45, 23.39], [-5.69, 7.27, 21.43], [-3.89, 15.93, 21.67], [-0.89, 1.96, 21.43], [-0.0, 4.05, 32.96], [-2.29, 4.57, 33.07], [-3.39, 6.78, 33.07], [-2.84, 5.67, 30.99], [-1.84, 7.74, 31.15], [-0.59, 5.23, 31.15], [-0.0, 4.05, 29.18], [-2.25, 4.48, 29.18], [-3.44, 6.86, 29.18], [-2.84, 5.67, 27.28], [-1.85, 7.74, 27.28], [-0.59, 5.22, 27.28], [-0.0, 4.05, 25.43], [-2.26, 4.49, 25.37], [-3.45, 6.86, 25.38], [-2.86, 5.69, 23.51], [-1.87, 7.77, 23.39], [-0.6, 5.23, 23.51], [-0.0, 4.05, 21.72], [-2.24, 4.51, 21.54], [-3.37, 6.76, 21.49], [-2.44, 8.92, 32.96], [-4.73, 9.44, 33.07], [-5.83, 11.65, 33.07], [-5.28, 10.54, 30.99], [-4.28, 12.61, 31.15], [-3.03, 10.1, 31.15], [-2.44, 8.92, 29.18], [-4.68, 9.35, 29.18], [-5.88, 11.73, 29.18], [-5.28, 10.54, 27.28], [-4.29, 12.61, 27.28], [-3.03, 10.09, 27.28], [-2.43, 8.92, 25.35], [-4.68, 9.35, 25.38], [-5.86, 11.72, 25.37], [-5.27, 10.52, 23.51], [-4.3, 12.63, 23.39], [-3.01, 10.09, 23.36], [-2.43, 8.96, 21.43], [-4.76, 9.46, 21.49], [-5.88, 11.71, 21.53]], "relaxed_positions_A": [[-4.06, 4.06, 7.4], [-2.03, 6.09, 7.25], [-2.03, 6.09, 10.2], [-0.0, 12.18, 10.24], [-4.06, 4.06, 13.13], [-2.03, 6.09, 13.13], [-2.04, 6.07, 15.96], [-0.02, 12.16, 16.04], [-4.06, 4.13, 18.95], [-2.0, 6.08, 18.73], [-4.06, 8.12, 7.4], [-2.03, 10.15, 7.25], [-2.03, 10.15, 10.2], [-4.06, 8.12, 10.24], [-4.06, 8.12, 13.13], [-2.03, 10.14, 13.13], [-2.03, 10.14, 16.0], [-4.06, 8.11, 15.96], [-4.06, 8.11, 18.81], [-2.04, 10.06, 18.93], [-4.06, 12.18, 7.4], [-6.09, 6.09, 7.25], [-2.03, 14.2, 10.2], [-4.06, 12.18, 10.24], [-4.06, 12.17, 13.13], [-6.09, 6.09, 13.13], [-6.09, 6.09, 16.0], [-4.04, 12.19, 16.04], [-4.06, 12.09, 18.95], [-6.08, 6.17, 18.93], [-0.0, 0.0, 7.4], [-6.09, 10.15, 7.25], [-6.09, 10.15, 10.2], [4.05, 8.12, 10.24], [0.0, 0.0, 13.13], [-6.09, 10.14, 13.13], [-6.08, 10.16, 15.96], [4.04, 8.12, 15.97], [-8.09, 8.18, 18.78], [-6.12, 10.15, 18.73], [-0.0, 4.06, 7.4], [2.03, 6.09, 7.25], [2.03, 6.09, 10.2], [-0.0, 4.06, 10.24], [0.0, 4.06, 13.13], [2.03, 6.09, 13.13], [2.04, 6.08, 16.0], [-0.0, 4.06, 16.0], [-0.0, 4.06, 18.91], [2.12, 6.1, 19.0], [-0.0, 8.12, 7.4], [-2.03, 2.03, 7.25], [2.03, 10.15, 10.2], [-0.0, 8.12, 10.24], [0.0, 8.12, 13.13], [2.03, 10.14, 13.13], [-2.04, 2.04, 16.0], [0.02, 8.11, 15.97], [-0.02, 8.04, 18.78], [1.93, 10.13, 19.0], [-4.87, 13.79, 32.93], [0.96, 6.2, 33.03], [-0.14, 8.4, 33.03], [0.41, 7.3, 30.96], [1.4, 9.36, 31.12], [2.66, 6.86, 31.12], [-4.87, 13.79, 29.15], [1.0, 6.11, 29.15], [-0.19, 8.49, 29.14], [0.4, 7.3, 27.25], [1.4, 9.37, 27.25], [2.66, 6.85, 27.25], [-4.88, 13.78, 25.31], [0.99, 6.12, 25.34], [-0.18, 8.48, 25.34], [0.4, 7.3, 23.49], [1.42, 9.39, 23.31], [2.64, 6.83, 23.31], [-4.89, 13.8, 21.4], [0.9, 6.14, 21.36], [-0.18, 8.42, 21.58], [0.81, 10.55, 32.93], [-1.48, 11.07, 33.03], [-2.58, 13.27, 33.03], [-2.03, 12.17, 30.96], [-5.09, 6.12, 31.12], [0.22, 11.73, 31.12], [0.81, 10.54, 29.15], [-1.43, 10.98, 29.15], [-2.63, 13.36, 29.14], [-2.03, 12.17, 27.25], [-5.09, 6.12, 27.25], [0.22, 11.72, 27.25], [0.82, 10.55, 25.31], [-1.43, 11.0, 25.31], [-2.63, 13.33, 25.31], [-2.03, 12.17, 23.45], [-5.1, 6.14, 23.3], [0.23, 11.7, 23.34], [0.83, 10.54, 21.4], [-1.45, 11.09, 21.38], [-2.61, 13.25, 21.38], [-5.68, 7.3, 32.93], [-3.91, 15.94, 33.03], [-0.95, 1.91, 33.03], [-0.4, 0.81, 30.96], [0.59, 2.87, 31.12], [-6.27, 8.49, 31.12], [-5.68, 7.3, 29.15], [-3.87, 15.85, 29.15], [-1.0, 2.0, 29.14], [-0.41, 0.8, 27.25], [0.59, 2.87, 27.25], [-6.27, 8.48, 27.25], [-5.7, 7.3, 25.3], [-3.88, 15.85, 25.34], [-1.0, 1.98, 25.34], [-0.4, 0.8, 23.49], [0.6, 2.88, 23.47], [-6.25, 8.44, 23.3], [-5.68, 7.25, 21.36], [-3.89, 15.91, 21.58], [-0.9, 1.97, 21.36], [0.0, 4.06, 32.93], [-2.29, 4.58, 33.03], [-3.39, 6.78, 33.03], [-2.84, 5.68, 30.96], [-1.84, 7.74, 31.12], [-0.59, 5.24, 31.12], [-0.0, 4.05, 29.15], [-2.24, 4.48, 29.15], [-3.44, 6.87, 29.14], [-2.84, 5.67, 27.25], [-1.85, 7.74, 27.25], [-0.59, 5.23, 27.25], [-0.0, 4.05, 25.4], [-2.25, 4.51, 25.33], [-3.45, 6.86, 25.34], [-2.86, 5.7, 23.48], [-1.87, 7.78, 23.3], [-0.6, 5.23, 23.47], [-0.0, 4.05, 21.67], [-2.23, 4.54, 21.47], [-3.37, 6.75, 21.43], [-2.43, 8.93, 32.93], [-4.72, 9.45, 33.03], [-5.82, 11.65, 33.03], [-5.27, 10.55, 30.96], [-4.28, 12.61, 31.12], [-3.02, 10.11, 31.12], [-2.44, 8.92, 29.15], [-4.68, 9.35, 29.15], [-5.87, 11.74, 29.14], [-5.28, 10.54, 27.25], [-4.28, 12.61, 27.25], [-3.02, 10.1, 27.25], [-2.42, 8.92, 25.3], [-4.67, 9.36, 25.34], [-5.86, 11.71, 25.33], [-5.26, 10.52, 23.48], [-4.29, 12.63, 23.34], [-3.02, 10.08, 23.3], [-2.44, 8.97, 21.36], [-4.75, 9.47, 21.43], [-5.89, 11.68, 21.47]], "largest_force_eV_per_A": 0.021}, "notes_on_the_results": {"warnings": ["ErAs has few states at its Fermi level, which its faces, strain or doping can therefore move, and it's calculated without spin–orbit coupling."]}, "run_times": ["structure search with the learned potential PET-MAD and D3 (165 atoms): 169 s on 16 vCPUs (Intel Xeon).", "r²SCAN+rVV10 relaxation of a slab in our DFT code, 3 runs (60 to 165 atoms): 132 to 589 s each on 16 vCPUs (Intel Xeon).", "r²SCAN+rVV10 single point of a slab in our DFT code (165 atoms): 596 s on 60 vCPUs (AMD EPYC).", "r²SCAN+rVV10 single point of a slab in our DFT code, 2 runs (60 to 105 atoms): 372 to 609 s each on 16 vCPUs (Intel Xeon)."]}